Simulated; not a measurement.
{"formula": "FePd3", "space_group": "R-3m", "property": "orbital make-up of the electronic states", "method": {"name": "r²SCAN, with Löwdin's projections of the states", "program": "our DFT code", "known_error": "In our tests on 61 crystals, our DFT code and VASP agreed within 0.05 eV on a centre and 1 point on a share nine times in ten, but another choice of orbitals often changes a share by 10 to 60% of itself, and typically moves a centre by 0.1 eV, or by 0.3 for an early metal's d and 0.7 for a metal's p."}, "notes": ["Our DFT code projects the states on free atoms' orbitals, made orthogonal by Löwdin's method, and our own script averages over energy, so counts and shares are approximate.", "A shell's centre is the mean energy of the middle 80% of its filled states, over all its element's atoms, and its marks are the means around their 10% and 90% points. Its count includes its share of the bonds, so a formally empty shell has one too.", "Energies are from the Fermi level, and states are counted down to −12 eV. A shell may have gaps between its marks, so its centre is a mean and needn't be a level. Weight in a distant band can pull a mark far out, and the centre too.", "Densities of states are of both spins, and are converged to about 5%, except beside narrow peaks and in dips. Those at the Fermi level are averaged over about 0.1 eV, so beside a steep edge they take in its tail.", "The rest of the states lies in shells that aren't named, such as most elements' outer s, or in no orbital, as between the atoms. Most metals' empty p shells aren't projected on, so their neighbours' counts and shares take in part of that weight.", "The remaining notes are on the crystal's structure and ground state.", "r²SCAN puts the magnetic metals Cr, Fe and Co too low in energy beside many of their compounds, so one that has been made can seem unstable, most of all where that element is among its competing phases.", "r²SCAN can give a metal moments that are too large, or that the real one lacks, and can choose the wrong order."], "caution": "The crystal's structure or ground state is in some doubt; see the notes after the results.", "structure": {"cell": {"a": 2.755, "c": 26.262}, "sites": [["Fe", "3a", 0, 0, 0], ["Pd", "3b", 0, 0, 0.5], ["Pd", "6c", 0, 0, 0.2551]], "relaxed_in": "r²SCAN", "starting_structure": "a calculated one from the Alexandria database"}, "values": {"filled_shells": {"Fe 3d": {"electrons_per_atom": 6.5, "centre_eV": -3.47, "lower_mark_eV": -5.3, "upper_mark_eV": -0.9}, "Pd 4d": {"electrons_per_atom": 9.3, "centre_eV": -2.79, "lower_mark_eV": -4.9, "upper_mark_eV": -0.7}}, "states_at_the_fermi_level_per_eV_per_atom": 0.7, "mean_states_per_eV_per_atom_in_ranges_from_the_fermi_level": {"−1.5 to 0 eV": 1.35, "−0.3 to 0 eV": 0.85, "0 to 0.3 eV": 0.62, "0 to 1.5 eV": 0.7}, "shares_at_the_fermi_level_percent": {"Pd 4d": 54, "Fe 3d": 32, "the rest": 14}, "states_at_the_fermi_level_per_eV_per_atom_of_its_element": {"Fe 3d": 0.91, "Pd 4d": 0.51}}, "ground_state": {"method": "r²SCAN", "program": "our DFT code", "energy_above_hull_meV_per_atom": 64, "magnetic_order": "ferromagnetic"}, "notes_on_the_results": {"notes": ["Within 1.5 eV of the Fermi level the density of states, per eV and atom and averaged over about 0.1 eV, is highest (1.71) at −0.55 eV. Within 1.5 eV of the Fermi level it is lowest (0.57) at +0.30 eV.", "The remaining notes are on the crystal's structure and ground state.", "Another structure of this formula, one from the Materials Project in space group Pm-3m, lies 62 meV per atom below the crystal."]}, "run_times": {"this_property": ["Our DFT code, r²SCAN single point with density of states (4 atoms, 15×15×15 k-mesh, 27×27×27 k-mesh for the density of states, spin-polarised): 53 s on 16 vCPUs (AMD EPYC)."]}}